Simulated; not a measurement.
{"formula": "Cu2TiV3(PO4)6", "space_group": "P1", "property": "electric field gradients and quadrupole couplings", "method": {"name": "r²SCAN+U (U = 1.4 eV on Ti and 1 eV on V)", "program": "dft", "known_error": "In our tests on 74 crystals, none a known magnet or with a U, 83 quadrupole couplings lay typically 10% from the measured ones, but small ones can be far off, and in four salts with nearly degenerate d orbitals Fe's Mössbauer splittings were mostly 1.6 to 3 times too large."}, "notes": ["The gradients are for atoms at rest. Vzz is the tensor's principal value of largest size. A coupling is the size of eQVzz/h, for the isotope's tabulated quadrupole moment Q (Stone, IAEA, INDC(NDS)-0833, 2021). A site's number counts its element's sites in the structure's order.", "The gradients are those of the magnetic state, whose order, uneven filling of the orbitals or slight distortion can give a site a gradient or an asymmetry that the structure's symmetry forbids. Where it makes a site's atoms differ, the largest is given. An NQR line leaves out the hyperfine field of that order, which would split it.", "The remaining notes are on the crystal's structure and ground state.", "r²SCAN binds monovalent Cu in oxides too weakly against divalent Cu and the metal, by about 0.1 eV for each Cu atom in our test against measurement. So it makes Cu₂O unstable against CuO and Cu, though the real one is stable.", "r²SCAN+U can choose the wrong magnetic order, or give one to a crystal that really has none.", "With a U, an order of the d orbitals can distort a crystal far more than it really does."], "caution": "Some of these results are doubtful; see the notes after them.", "structure": {"cell": {"a": 8.405, "b": 8.423, "c": 8.529, "alpha": 119.35, "beta": 90.63, "gamma": 119.42}, "sites": [["Cu", "1a", 0, 0, 0], ["Cu", "1a", 0.4938, 0.9923, 0.4972], ["Ti", "1a", 0.3605, 0.2882, 0.6526], ["V", "1a", 0.1416, 0.7189, 0.8659], ["V", "1a", 0.6438, 0.7188, 0.3664], ["V", "1a", 0.8584, 0.2843, 0.1514], ["P", "1a", 0.0461, 0.7895, 0.544], ["P", "1a", 0.2475, 0.4946, 0.047], ["P", "1a", 0.4602, 0.2092, 0.2568], ["P", "1a", 0.5433, 0.7956, 0.7583], ["P", "1a", 0.7551, 0.5101, 0.9728], ["P", "1a", 0.9539, 0.2137, 0.4713], ["O", "1a", 0.006, 0.5681, 0.3841], ["O", "1a", 0.0643, 0.8215, 0.7381], ["O", "1a", 0.0814, 0.3125, 0.0619], ["O", "1a", 0.1189, 0.194, 0.5134], ["O", "1a", 0.1883, 0.6184, 0.0089], ["O", "1a", 0.244, 0.97, 0.5593], ["O", "1a", 0.2651, 0.0303, 0.0929], ["O", "1a", 0.3068, 0.3724, 0.884], ["O", "1a", 0.3823, 0.8167, 0.8192], ["O", "1a", 0.411, 0.6661, 0.2393], ["O", "1a", 0.4477, 0.1788, 0.4221], ["O", "1a", 0.4998, 0.5697, 0.6964], ["O", "1a", 0.5023, 0.4322, 0.3207], ["O", "1a", 0.5602, 0.8246, 0.5933], ["O", "1a", 0.5898, 0.3345, 0.7803], ["O", "1a", 0.6219, 0.1854, 0.1936], ["O", "1a", 0.6938, 0.6304, 0.131], ["O", "1a", 0.7382, 0.9717, 0.9238], ["O", "1a", 0.7573, 0.0284, 0.4509], ["O", "1a", 0.8173, 0.3858, 0.0105], ["O", "1a", 0.8872, 0.8162, 0.5064], ["O", "1a", 0.9195, 0.6887, 0.9538], ["O", "1a", 0.9397, 0.1856, 0.2784], ["O", "1a", 0.9918, 0.4319, 0.6311]], "relaxed_in": "r²SCAN+U (U = 1.4 eV on Ti and 1 eV on V)", "starting_structure": "a calculated one from the Materials Project"}, "values": {"sites": {"Cu1": {"Vzz_1e21_V_per_m2": -12.7, "asymmetry": 0.28, "Vzz_axis": "at 87° to its shortest bond (to O)", "isotope": "63Cu", "quadrupole_coupling_size_MHz": 67.4, "highest_NQR_line_MHz": 34.1}, "Cu2": {"Vzz_1e21_V_per_m2": -13.6, "asymmetry": 0.27, "Vzz_axis": "at 87° to its shortest bond (to O)", "isotope": "63Cu", "quadrupole_coupling_size_MHz": 72.4, "highest_NQR_line_MHz": 36.7}, "Ti": {"Vzz_1e21_V_per_m2": -1.39, "asymmetry": 0.73, "isotope": "49Ti", "quadrupole_coupling_size_MHz": 8.31, "highest_NQR_line_MHz": 1.68}, "V1": {"Vzz_1e21_V_per_m2": -7.92, "asymmetry": 0.38, "isotope": "51V", "quadrupole_coupling_size_MHz": 9.96, "highest_NQR_line_MHz": 2.1}, "V2": {"Vzz_1e21_V_per_m2": -7.81, "asymmetry": 0.6, "isotope": "51V", "quadrupole_coupling_size_MHz": 9.82, "highest_NQR_line_MHz": 2.02}, "V3": {"Vzz_1e21_V_per_m2": -9.48, "asymmetry": 0.32, "isotope": "51V", "quadrupole_coupling_size_MHz": 11.9, "highest_NQR_line_MHz": 2.53}, "P1": {"Vzz_1e21_V_per_m2": 0.99, "asymmetry": 0.83}, "P2": {"Vzz_1e21_V_per_m2": 1.32, "asymmetry": 0.89}, "P3": {"Vzz_1e21_V_per_m2": 1.12, "asymmetry": 0.77}, "P4": {"Vzz_1e21_V_per_m2": 1.27, "asymmetry": 0.48}, "P5": {"Vzz_1e21_V_per_m2": -0.89, "asymmetry": 0.52}, "P6": {"Vzz_1e21_V_per_m2": -1.09, "asymmetry": 0.76}, "O1": {"Vzz_1e21_V_per_m2": 10.2, "asymmetry": 0.24, "isotope": "17O", "quadrupole_coupling_size_MHz": 6.29, "highest_NQR_line_MHz": 1.87}, "O2": {"Vzz_1e21_V_per_m2": 9.35, "asymmetry": 0.49, "isotope": "17O", "quadrupole_coupling_size_MHz": 5.79, "highest_NQR_line_MHz": 1.66}, "O3": {"Vzz_1e21_V_per_m2": 9.18, "asymmetry": 0.75, "isotope": "17O", "quadrupole_coupling_size_MHz": 5.68, "highest_NQR_line_MHz": 1.57}, "O4": {"Vzz_1e21_V_per_m2": 9.68, "asymmetry": 0.04, "isotope": "17O", "quadrupole_coupling_size_MHz": 5.99, "highest_NQR_line_MHz": 1.8}, "O5": {"Vzz_1e21_V_per_m2": 9.97, "asymmetry": 0.02, "isotope": "17O", "quadrupole_coupling_size_MHz": 6.17, "highest_NQR_line_MHz": 1.85}, "O6": {"Vzz_1e21_V_per_m2": 9.45, "asymmetry": 0.72, "isotope": "17O", "quadrupole_coupling_size_MHz": 5.85, "highest_NQR_line_MHz": 1.62}, "O7": {"Vzz_1e21_V_per_m2": 9.36, "asymmetry": 0.64, "isotope": "17O", "quadrupole_coupling_size_MHz": 5.8, "highest_NQR_line_MHz": 1.63}, "O8": {"Vzz_1e21_V_per_m2": 9.76, "asymmetry": 0.13, "isotope": "17O", "quadrupole_coupling_size_MHz": 6.04, "highest_NQR_line_MHz": 1.81}, "O9": {"Vzz_1e21_V_per_m2": 9.91, "asymmetry": 0.09, "isotope": "17O", "quadrupole_coupling_size_MHz": 6.13, "highest_NQR_line_MHz": 1.84}, "O10": {"Vzz_1e21_V_per_m2": 9.33, "asymmetry": 0.49, "isotope": "17O", "quadrupole_coupling_size_MHz": 5.78, "highest_NQR_line_MHz": 1.66}, "O11": {"Vzz_1e21_V_per_m2": 9.49, "asymmetry": 0.67, "isotope": "17O", "quadrupole_coupling_size_MHz": 5.88, "highest_NQR_line_MHz": 1.64}, "O12": {"Vzz_1e21_V_per_m2": 9.68, "asymmetry": 0.05, "isotope": "17O", "quadrupole_coupling_size_MHz": 5.99, "highest_NQR_line_MHz": 1.8}, "O13": {"Vzz_1e21_V_per_m2": 9.95, "asymmetry": 0.07, "isotope": "17O", "quadrupole_coupling_size_MHz": 6.16, "highest_NQR_line_MHz": 1.85}, "O14": {"Vzz_1e21_V_per_m2": 9.21, "asymmetry": 0.65, "isotope": "17O", "quadrupole_coupling_size_MHz": 5.7, "highest_NQR_line_MHz": 1.6}, "O15": {"Vzz_1e21_V_per_m2": 9.38, "asymmetry": 0.41, "isotope": "17O", "quadrupole_coupling_size_MHz": 5.81, "highest_NQR_line_MHz": 1.69}, "O16": {"Vzz_1e21_V_per_m2": 10.0, "asymmetry": 0.15, "isotope": "17O", "quadrupole_coupling_size_MHz": 6.19, "highest_NQR_line_MHz": 1.85}, "O17": {"Vzz_1e21_V_per_m2": 9.91, "asymmetry": 0.12, "isotope": "17O", "quadrupole_coupling_size_MHz": 6.13, "highest_NQR_line_MHz": 1.83}, "O18": {"Vzz_1e21_V_per_m2": 9.28, "asymmetry": 0.71, "isotope": "17O", "quadrupole_coupling_size_MHz": 5.74, "highest_NQR_line_MHz": 1.59}, "O19": {"Vzz_1e21_V_per_m2": 9.18, "asymmetry": 0.73, "isotope": "17O", "quadrupole_coupling_size_MHz": 5.68, "highest_NQR_line_MHz": 1.57}, "O20": {"Vzz_1e21_V_per_m2": 10.2, "asymmetry": 0.18, "isotope": "17O", "quadrupole_coupling_size_MHz": 6.3, "highest_NQR_line_MHz": 1.88}, "O21": {"Vzz_1e21_V_per_m2": 9.86, "asymmetry": 0.03, "isotope": "17O", "quadrupole_coupling_size_MHz": 6.1, "highest_NQR_line_MHz": 1.83}, "O22": {"Vzz_1e21_V_per_m2": 9.24, "asymmetry": 0.69, "isotope": "17O", "quadrupole_coupling_size_MHz": 5.72, "highest_NQR_line_MHz": 1.59}, "O23": {"Vzz_1e21_V_per_m2": 9.26, "asymmetry": 0.45, "isotope": "17O", "quadrupole_coupling_size_MHz": 5.73, "highest_NQR_line_MHz": 1.66}, "O24": {"Vzz_1e21_V_per_m2": 9.92, "asymmetry": 0.12, "isotope": "17O", "quadrupole_coupling_size_MHz": 6.14, "highest_NQR_line_MHz": 1.84}}}, "ground_state": {"method": "r²SCAN+U", "program": "dft", "energy_above_hull_meV_per_atom": 26, "magnetic_order": "ferrimagnetic"}, "notes_on_the_results": {"notes": ["By Löwdin's projections, Cu1's d orbitals hold 9.52 electrons, and dxy + dx²−y² − (dxz + dyz)/2 − dz² is −0.38, with z along the axis of Vzz; Cu2's d orbitals hold 9.51 electrons, and dxy + dx²−y² − (dxz + dyz)/2 − dz² is −0.41, with z along the axis of Vzz. These counts move charge from anions to cations, so they compare only between sites with like neighbours, and to about 0.03 electron. A positive imbalance makes Vzz more positive, but uneven p orbitals, which aren't counted, often outweigh it.", "At Ti, V1, V2, V3, P1, P2, P3, P4, P5, P6, O1, O2, O3, O4, O5, O6, O7, O8, O9, O10, O11, O12, O13, O14, O15, O16, O17, O18, O19, O20, O21, O22, O23 and O24, a coarser mesh of k-points may change the gradient by up to a quarter, or by 0.04 × 10²¹ V/m² where it is small.", "Where the asymmetry is near 1, Vzz's sign and axis say little.", "The remaining notes are on the crystal's structure and ground state.", "The crystal's relaxation began in space group R3 with 36 atoms in the primitive cell, and didn't keep that symmetry.", "The electrons with a U may settle in several states, and this is the lowest that a search found in this cell.", "The crystal comes out as a metal with its U, which suits insulators: a U favours moments, and an order of charges or orbitals that would open a gap can be missed."]}, "run_times": {"this_property": ["r²SCAN+U single point with electric field gradients, with its SCF unconverged (36 atoms, 6×6×6 k-mesh, spin-polarised): 24 min on 16 vCPUs (AMD EPYC).", "r²SCAN+U single point with electric field gradients, 2 runs (36 atoms, spin-polarised): 6.0 min (5×5×5 k-mesh) and 11 min (6×6×6 k-mesh) on 16 vCPUs (AMD EPYC).", "r²SCAN+U single point, with its SCF unconverged (36 atoms, 6×6×6 k-mesh, spin-polarised): 24 min on 16 vCPUs (AMD EPYC).", "r²SCAN+U single point (36 atoms, 6×6×6 k-mesh, spin-polarised): 25 min on 32 vCPUs (Intel Xeon).", "Together these used 31 vCPU-hours."]}}